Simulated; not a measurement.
{"formula": "K2NaAsCl6", "space_group": "R-3", "property": "effective masses", "method": {"name": "r²SCAN+rVV10 without spin–orbit coupling or phonons, as the bare bands' conductivity masses, averaged over each edge's carriers at 300 K", "program": "The DFT code and BoltzTraP2 26.3.1", "known_error": "We have no test on bands as narrow as its holes', whose masses depend strongly on the functional, and whose real carriers often hop as small polarons, while in our tests the electrons' masses of 12 semiconductors were 8% off HSE06's."}, "notes": ["A carrier's mass is the harmonic mean over directions.", "The distance to the next band is the least at one k-point, among the states within 0.1 eV of the edge.", "Coordinates of k are in the reciprocal axes of the conventional cell.", "The remaining notes are on the crystal's structure and ground state.", "The gap of a halide in r²SCAN+rVV10 is typically 25 to 35% too narrow, by our tests."], "structure": {"cell": {"a": 7.314, "c": 17.018}, "sites": [["K", "6c", 0, 0, 0.2536], ["Na", "3a", 0, 0, 0], ["As", "3b", 0, 0, 0.5], ["Cl", "18f", 0.0211, 0.4359, 0.2497]], "relaxed_in": "r²SCAN+rVV10", "starting_structure": "a calculated one from the Alexandria database"}, "values": {"electron_mass_mₑ": 0.89, "electron_masses_by_direction_mₑ": {"in the ab plane": 1.0, "along c": 0.72}, "electron_density_of_states_mass_mₑ": 2.0, "effective_density_of_conduction_states_at_300_K_per_cm3": 6.8e+19, "conduction_bottom_at": "zone-boundary point k = (0.5, 0, 0.5)", "distance_to_the_next_conduction_band_eV": 0.44, "hole_mass_mₑ": 4.2, "hole_masses_by_direction_mₑ": {"in the ab plane": 10, "along c": 1.9}, "hole_density_of_states_mass_mₑ": 9.5, "effective_density_of_valence_states_at_300_K_per_cm3": 7.3e+20, "valence_top_at": "zone-boundary point k = (0, 0, 1.5)", "distance_to_the_next_valence_band_eV": 0.86}, "ground_state": {"method": "r²SCAN+rVV10", "program": "dft", "energy_above_hull_meV_per_atom": 22, "magnetic_order": "none"}, "run_times": {"this_property": ["r²SCAN+rVV10 single point with band energies, 2 runs (10 atoms, 50 k-points): 9 s (bands at 1 k-point) and 14 s (bands at 40 k-points) on 4 vCPUs (Intel Xeon).", "r²SCAN+rVV10 single point with band energies, 4 runs (10 atoms, 50 k-points): from 14 s (bands at 287 k-points) to 23 s (bands at 265 k-points) on 16 vCPUs (Intel Xeon), summing to 71 s.", "BoltzTraP2, band interpolation and Boltzmann transport (10 atoms, 4 bands, 556 irreducible k-points): 3 s on 4 vCPUs (AMD EPYC).", "Together these used 21 vCPU-minutes."]}}